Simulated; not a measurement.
{"formula": "Ta5V", "space_group": "Cmmm", "property": "relaxed structure and formation energy", "method": {"name": "r²SCAN", "program": "dft", "known_error": "On magnetic metals in our tests, it missed measured formation enthalpies by 0.08 eV per atom and volumes by 2% on average. Its competing phases and elements may have used any of our builds. Put on one zero, their energies agreed within 0.13 meV per atom in nine of ten, but about one magnetic run in fifty ended in another state."}, "notes": ["A learned potential took the relaxation's first steps, and DFT finished it. No distortion of lower symmetry was looked for, except any that an order of spins or orbitals brings, so the crystal may be unstable against one.", "The values with spin–orbit coupling rest on a further run, with no atom moved and the spins started along c. All the others leave it out.", "The hull is built from a list of measured and predicted phases of these elements, in the same method. Most of those were relaxed by a learned potential and then loosely by DFT, which in a few left the potential's cell as it was.", "In our tests the cohesive energies of 22 transition metals missed by 0.4 eV per atom on average, and a compound carries its elements' errors in proportion.", "The states at the Fermi level are averaged over about 0.1 eV.", "A label such as Ta1 counts that element's sites, in the structure's order.", "The formation energy is relative to bcc Ta and bcc V.", "Our list of phases has no other structure of this formula, so none was compared.", "r²SCAN can give a metal moments that are too large, or that the real one lacks, and can choose the wrong order."], "structure": {"cell": {"a": 4.633, "b": 13.809, "c": 3.28}, "sites": [["Ta", "2a", 0, 0, 0], ["Ta", "4i", 0, 0.3376, 0], ["Ta", "4j", 0, 0.1657, 0.5], ["V", "2c", 0.5, 0, 0.5]], "relaxed_in": "r²SCAN", "before_relaxation": {"source": "a calculated one from the Alexandria database", "space_group": "Cmmm", "cell": {"a": 4.644, "b": 13.824, "c": 3.284}, "sites": [["Ta", "2a", 0, 0, 0], ["Ta", "4i", 0, 0.3406, 0], ["Ta", "4j", 0, 0.1669, 0.5], ["V", "2c", 0.5, 0, 0.5]]}}, "values": {"formation_energy_eV_per_atom": 0.015, "energy_above_hull_meV_per_atom": 56, "cohesive_energy_eV_per_atom": 7.39, "band_gap_eV": 0.0, "states_at_fermi_level_per_eV_per_atom": 1.05, "unenhanced_sommerfeld_coefficient_mJ_per_K2_per_mol_of_atoms": 2.48, "density_g_per_cm3": 15.13, "volume_Å3_per_atom": 17.49, "magnetic_order": "antiferromagnetic", "kind_of_order_is_decided_in_this_method": true, "net_moment_μB_per_formula_unit": 0.0, "formation_energy_with_spin_orbit_eV_per_atom": 0.012, "band_gap_with_spin_orbit_eV": 0.0, "states_at_fermi_level_with_spin_orbit_per_eV_per_atom": 1.08, "dimensions_of_bonding": 3, "is_polar": false, "nearest_neighbours_Å": {"Ta–V": 2.78, "Ta–Ta": 2.82}, "neighbours": {"Ta1": "10 Ta (4 at 2.82, 4 at 3.22 and 2 at 3.28 Å) and 4 V at 2.84 Å", "Ta2": "2 V at 2.78 Å and 12 Ta at 2.84 to 3.35 Å", "Ta3": "12 Ta (8 at 2.82 to 2.89 and 4 at 3.28 Å) and 2 V at 3.26 Å", "V": "12 Ta (4 at 2.78, 4 at 2.84 and 4 at 3.26 Å) and 2 V at 3.28 Å"}, "lowest_mixture_of_other_formulas": [{"formula": "Ta", "space_group": "P-42_1m", "share_of_atoms": 0.75, "formation_energy_eV_per_atom": -0.01, "lies_below_the_elements_reference": true, "structure_is_from": "the Materials Project"}, {"formula": "TaV2", "space_group": "P6_3/mmc", "share_of_atoms": 0.25, "formation_energy_eV_per_atom": -0.136, "structure_is_by_analogy": true}], "energy_above_that_mixture_meV_per_atom": 56}, "notes_on_the_results": {"notes": ["The TaV₂ in the mixture lies 15 meV per atom below a measured form, which is in space group Fd-3m (COD 1527465).", "The relaxed crystal is itself among the listed phases, one from Alexandria."]}, "run_times": {"relaxation_and_ground_state": ["The learned potential PET-OMat, first guess at the structure, which DFT may not use (6 atoms): 11 s on 4 vCPUs (AMD EPYC).", "r²SCAN single point, 13 runs: from 6 s (6 atoms, 320 k-points, light settings) to 82 s (24 atoms, 80 k-points, spin-polarised, light settings) on 4 vCPUs, summing to 4.7 min.", "r²SCAN single point, 2 runs (spin-polarised): 3 s (24 atoms, 96 k-points, light settings) and 4 s (12 atoms, 432 k-points) on one H100 GPU.", "r²SCAN relaxation, 2 runs (spin-polarised): 12 s (6 atoms, 384 k-points, 7 steps) and 24 s (12 atoms, 432 k-points, 4 steps) on 16 vCPUs (AMD EPYC).", "r²SCAN relaxation, 2 runs (spin-polarised): 32 s (12 atoms, 192 k-points, 5 steps) and 42 s (6 atoms, 864 k-points, 4 steps) on 4 vCPUs.", "r²SCAN single point with band energies (12 atoms, 432 k-points, bands at 298 k-points, spin-polarised): 1.9 min on 4 vCPUs (AMD EPYC).", "r²SCAN single point with density of states (12 atoms, 100 k-points, 800-point k-mesh for the density of states, spin-polarised): 34 s on 4 vCPUs (AMD EPYC).", "r²SCAN+SOC single point with density of states (12 atoms, 100 k-points, 800-point k-mesh for the density of states): 24 s on one H100 GPU.", "Together these used 44 vCPU-minutes and 31 s of an H100."]}}